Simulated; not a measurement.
{"formula": "GaHSe", "space_group": "Cm", "property": "electric field gradients and quadrupole couplings", "method": {"name": "r²SCAN+rVV10", "program": "dft", "known_error": "In our tests on 74 crystals, 83 quadrupole couplings of various elements lay typically 10% from the measured ones, and within 25% four times in five, though small ones can be far off."}, "notes": ["The gradients are for atoms at rest. Vzz is the tensor's principal value of largest size. A coupling is the size of eQVzz/h, for the isotope's tabulated quadrupole moment Q (Stone, IAEA, INDC(NDS)-0833, 2021). A site's number counts its element's sites in the structure's order.", "Our tests had no ²H.", "The remaining notes are on the crystal's structure and ground state.", "The gap in r²SCAN+rVV10 is typically 20 to 30% too narrow, by our tests."], "structure": {"cell": {"a": 6.495, "b": 3.749, "c": 10.462, "beta": 90.42}, "sites": [["Ga", "2a", 0, 0, 0], ["Ga", "2a", 0.0027, 0, 0.2324], ["H", "2a", 0.0464, 0, 0.6291], ["H", "2a", 0.9396, 0, 0.6027], ["Se", "2a", 0.6655, 0, 0.8891], ["Se", "2a", 0.6707, 0, 0.3432]], "relaxed_in": "r²SCAN+rVV10", "starting_structure": "a calculated one from the Open Quantum Materials Database"}, "values": {"sites": {"Ga1": {"Vzz_1e21_V_per_m2": -8.52, "asymmetry": 0.01, "Vzz_axis": "along c (towards a neighbouring Ga)", "isotope": "69Ga", "quadrupole_coupling_size_MHz": 35.2, "highest_NQR_line_MHz": 17.6}, "Ga2": {"Vzz_1e21_V_per_m2": -8.53, "asymmetry": 0.01, "Vzz_axis": "along c (towards a neighbouring Ga)", "isotope": "69Ga", "quadrupole_coupling_size_MHz": 35.3, "highest_NQR_line_MHz": 17.6}, "H1": {"Vzz_1e21_V_per_m2": 3.25, "asymmetry": 0.0, "isotope": "2H", "quadrupole_coupling_size_MHz": 0.224, "highest_NQR_line_MHz": 0.169}, "H2": {"Vzz_1e21_V_per_m2": 3.24, "asymmetry": 0.0, "isotope": "2H", "quadrupole_coupling_size_MHz": 0.224, "highest_NQR_line_MHz": 0.168}, "Se1": {"Vzz_1e21_V_per_m2": -10.4, "asymmetry": 0.0}, "Se2": {"Vzz_1e21_V_per_m2": -10.4, "asymmetry": 0.01}}}, "ground_state": {"method": "r²SCAN+rVV10", "program": "dft", "energy_above_hull_meV_per_atom": 13, "magnetic_order": "none"}, "notes_on_the_results": {"notes": ["By Löwdin's projections, Ga1's p orbital along the axis of Vzz holds 0.74 electrons, and the two across it 0.53 each on average; Ga2's p orbital along the axis of Vzz holds 0.74 electrons, and the two across it 0.53 each on average. These counts move charge from anions to cations, so they compare only between sites with like neighbours, and to about 0.03 electron. In our tests such counts followed large changes of a gradient, but not always those of about 10%.", "The remaining notes are on the crystal's structure and ground state.", "The crystal's relaxation began in space group P1 with 6 atoms in the primitive cell, and ended within 0.03 Å of the higher symmetry of space group Cm."]}, "run_times": {"this_property": ["r²SCAN+rVV10 single point with electric field gradients (6 atoms, 300 k-points): 10 s on 16 vCPUs (Intel Xeon).", "r²SCAN+rVV10 single point (6 atoms, 300 k-points): 9 s on 16 vCPUs (AMD EPYC).", "Together these used 5.1 vCPU-minutes."]}}